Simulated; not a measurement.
{"formula": "BaZnZr2N4", "space_group": "Cmcm", "property": "Seebeck coefficient against doping and temperature", "of": {"carriers": "holes"}, "method": {"name": "Boltzmann equation at a constant relaxation time, on HSE06's bands with spin–orbit coupling, as our own script fitted them to its levels and r²SCAN's", "program": "The DFT code and BoltzTraP2 26.3.1", "known_error": "In our tests on 16 doped crystals with gaps under 1 eV in r²SCAN, it missed 66 measured coefficients by 20 μV/K in the median, and nine in ten by under 70. Our checks add no k-points between the lines that a note describes, so a value can occasionally be off by several times what they show, above all where many bands cross near an edge, as in a supercell."}, "notes": ["Each mass is that of one parabolic band with as many holes and the same conductivity or Seebeck coefficient.", "The values without an axis are for grains of all orientations side by side.", "While one sign of carrier conducts, the coefficient depends on how the relaxation time changes with energy, and not on its length. The second set of values has scattering in proportion to the density of states, which in doped crystals missed measurements by more, nearly always falling short, and sometimes had the wrong sign.", "The highest power factor is sought among the dopings of 10¹⁷ to 10²¹ per cm³ that give the coefficient the carriers' own sign, and leave the Fermi level within 0.5 eV of the gap.", "Doping only moves the Fermi level in the static crystal's bands, which is crude at 10²¹ per cm³. Phonon drag and polarons are left out, and whether the crystal can be so doped or so heated isn't calculated."], "structure": {"cell": {"a": 3.38, "b": 11.412, "c": 11.536}, "sites": [["Ba", "4c", 0, 0.0986, 0.25], ["Zn", "4c", 0, 0.83, 0.25], ["Zr", "8f", 0, 0.3644, 0.0499], ["N", "4a", 0, 0, 0], ["N", "4c", 0, 0.4189, 0.25], ["N", "8f", 0, 0.2556, 0.5994]], "relaxed_in": "r²SCAN", "starting_structure": "a calculated one from the Alexandria database"}, "values": {"net_doping_per_cm3": [1e+18, 1e+19, 1e+20, 1e+21], "seebeck_coefficient_microvolt_per_K": {"300 K": [605, 407, 216, 70], "600 K": [696, 498, 302, 126], "900 K": [746, 549, 352, 166]}, "seebeck_coefficient_with_scattering_by_density_of_states_microvolt_per_K": {"300 K": [549, 352, 161, 35], "600 K": [639, 441, 246, 84], "900 K": [683, 498, 302, 124]}, "seebeck_coefficient_by_axis_microvolt_per_K": {"a": {"300 K": [613, 415, 224, 81], "600 K": [711, 513, 318, 143], "900 K": [764, 567, 370, 183]}, "b": {"300 K": [608, 410, 216, 58], "600 K": [688, 490, 294, 116], "900 K": [736, 539, 342, 156]}, "c": {"300 K": [595, 398, 207, 61], "600 K": [680, 481, 285, 105], "900 K": [724, 526, 328, 139]}}, "conductivity_over_relaxation_time_1e18_per_ohm_m_s": {"300 K": [0.024, 0.24, 2.3, 16], "600 K": [0.018, 0.18, 1.8, 15], "900 K": [0.015, 0.15, 1.5, 13]}, "conductivity_over_relaxation_time_by_axis_1e18_per_ohm_m_s": {"a": {"300 K": [0.031, 0.31, 3.0, 24], "600 K": [0.026, 0.26, 2.6, 23], "900 K": [0.023, 0.23, 2.3, 21]}, "b": {"300 K": [0.012, 0.12, 1.2, 7.9], "600 K": [0.0091, 0.091, 0.89, 6.9], "900 K": [0.0072, 0.072, 0.71, 6.0]}, "c": {"300 K": [0.028, 0.28, 2.7, 17], "600 K": [0.02, 0.2, 1.9, 14], "900 K": [0.015, 0.15, 1.5, 12]}}, "undoped_seebeck_coefficient_microvolt_per_K": {"900 K": -492}, "undoped_seebeck_coefficient_with_scattering_by_density_of_states_microvolt_per_K": {"900 K": -833}, "undoped_seebeck_coefficient_by_axis_microvolt_per_K": {"a": {"900 K": -549}, "b": {"900 K": -603}, "c": {"900 K": -199}}, "undoped_conductivity_over_relaxation_time_1e18_per_ohm_m_s": {"900 K": 0.0009}, "undoped_conductivity_over_relaxation_time_by_axis_1e18_per_ohm_m_s": {"a": {"900 K": 0.0016}, "b": {"900 K": 0.00058}, "c": {"900 K": 0.00053}}, "undoped_carriers_of_each_sign_per_cm3": {"900 K": 1.3e+16}, "fermi_level_below_the_valence_band_top_eV": {"300 K": [-0.12, -0.06, 0.01, 0.12], "600 K": [-0.3, -0.18, -0.06, 0.1], "900 K": [-0.5, -0.32, -0.14, 0.07]}, "conductivity_mass_in_electron_masses": {"300 K": [1.2, 1.2, 1.2, 1.7], "600 K": [1.5, 1.5, 1.6, 1.9], "900 K": [1.9, 1.9, 1.9, 2.2]}, "seebeck_mass_in_electron_masses": {"300 K": [2.4, 2.4, 2.4, 2.4], "600 K": [2.4, 2.4, 2.4, 2.4], "900 K": [2.4, 2.4, 2.4, 2.4]}, "highest_power_factor_over_relaxation_time_1e10_W_per_m_K2_s": {"300 K": 12, "600 K": 25, "900 K": 36}, "doping_at_that_power_factor_per_cm3": {"300 K": 2e+20, "600 K": 6e+20, "900 K": 9e+20}, "seebeck_coefficient_at_that_power_factor_microvolt_per_K": {"300 K": 156, "600 K": 163, "900 K": 171}, "gap_of_these_bands_eV": 1.49}, "ground_state": {"method": "r²SCAN", "program": "dft", "energy_above_hull_meV_per_atom": 0, "magnetic_order": "none"}, "notes_on_the_results": {"notes": ["The bands are r²SCAN's, corrected by a fit to HSE06's own levels at 39 k-points. Near the edges the fit misses a point that is left out of it by about 7 meV, on average.", "The bands have a gap of 1.49 eV, against a gap of 0.90 eV in r²SCAN with spin–orbit coupling.", "Within 0.3 eV of their top, the valence bands have maxima at the zone-boundary point k = (0, 1, 0.5) (one valley, shared by 2 bands), at Γ (one valley), at Γ (one valley, 0.12 eV lower) and at Γ (one valley, 0.24 eV lower). Here k is in the reciprocal axes of the conventional cell. Valleys with a barrier of under 15 meV between them count as one. Where two bands cross, the interpolation can make the crossing look like a valley.", "The sums count the calculated bands' states within 1.2 eV of the band edges, with BoltzTraP2's limit on the Fermi function's argument (fd._FD_XMAX) set to 60. For the second set, our script finds the mean squared velocity at each energy in bins of 0.005 meV, on up to eight randomly shifted k-meshes.", "BoltzTraP2 interpolated the bands from 669 k-points that symmetry leaves distinct, and misses further points near the edges by about 1 meV. The crystal's lattice planes lie up to 11.5 Å apart, so each k-point near a band edge was put on a line of 16 across the zone, at right angles to those planes. As a check, the sums were repeated with lines of half as many, and with a Fourier series that is smoother from one line to the next, each time with other random shifts. That changes the given tables of Seebeck coefficients and conductivities by 4% or less, with a coefficient's size taken as at least 86 μV/K and at most 500.", "At 900 K and light doping, the undoped crystal's own electrons and holes shrink the second set's values. Those values then hang on the gap.", "The undoped values hang on the gap, and the coefficient above all on the assumption that electrons and holes have the same relaxation time. At 900 K they hold only for a perfect crystal, since a real one's defects can outnumber so few carriers. At 300 and 600 K so few carriers cross the gap that they aren't given.", "The remaining notes are on the crystal's structure and ground state.", "At its size, the gap in r²SCAN is typically 20 to 40% too narrow, by our tests, and can be under half the real one."]}, "run_times": {"this_property": ["r²SCAN+SOC single point with band energies, 6 runs (16 atoms, 80 k-points): from 7 s (bands at 9 k-points) to 54 s (bands at 77 k-points) on 16 vCPUs, summing to 2.4 min.", "Gaussian-process model of a hybrid's correction to the bands, 3 runs: 1 to 2 s each on 4 vCPUs (Intel Xeon), summing to 4 s.", "HSE06+SOC single point with band energies, 2 runs (16 atoms, 20 k-points, light settings): 64 s (bands at 18 k-points) and 2.6 min (bands at 12 k-points) on 16 vCPUs.", "r²SCAN+SOC single point with band energies, 5 runs (16 atoms, 80 k-points): from 79 s to 2.0 min (both of those: bands at 100 k-points) on 16 vCPUs (Intel Xeon), summing to 7.7 min.", "BoltzTraP2, band interpolation and Boltzmann transport, 3 runs (16 atoms, 10 bands): from 16 s (359 irreducible k-points) to 22 s (669 irreducible k-points) on 4 vCPUs (AMD EPYC), summing to 57 s.", "BoltzTraP2, band interpolation and search for valleys (16 atoms, 10 bands, 176 irreducible k-points): 5 s on 4 vCPUs (AMD EPYC).", "Together these used 3.7 vCPU-hours."]}}